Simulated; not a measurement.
{"property": "capture of carriers at a defect's level", "host": "4H-SiC", "formula": "SiC", "space_group": "P6_3mc", "defect": "Ti on a site of Si next to an interstitial C", "symbol": "Ti_Si–C_i", "level": "(-1/-2)", "lies_on": "the quasi-cubic site of Si", "method": "Every value is calculated by DFT, and not measured, in our plane-wave PAW DFT code. Each is under its method's name: the screened hybrid HSE06; DD-r²SCAN, which is r²SCAN with a share of 1/ε∞ = 0.151 of unscreened exact exchange; the middle-range hybrid HISS; or plain r²SCAN, whose gap is too narrow. The cell has 160 sites, on r²SCAN's lattice, with a shifted 2×2×2 k-mesh and smooth cutoffs centred on 390 eV (HSE06, DD-r²SCAN, HISS and r²SCAN). Each charge's start came from a search of many sites, shapes and spins in r²SCAN and HSE06, on an earlier build. HSE06 relaxed those starts. To find two states that a downhill path joins, one charge's structure is then given the other charge and relaxed. Each method relaxed both states at those spins, and followed each along the line through the minima, with closed shells kept unpolarised. Lower electronic states were searched for at both minima's structures, and not at the other points. The points take a looser SCF tolerance than the default, which moved a test's energy by under 0.2 meV. Where the carrier leaves its orbital on the defect, the difference of the two curves is extended as a straight line. Levels have Kumagai and Oba's correction (Phys. Rev. B 89, 195205), and count from that method's own band edges. The ions beyond the cell are added, as a second vibration that a point charge displaces, to the relaxation energies, Huang–Rhys factors, light, barriers and cross-sections. Cross-sections follow Alkauskas, Yan and Van de Walle (Phys. Rev. B 90, 075202), on each method's anharmonic curves. All take HSE06's electron–phonon coupling with the bands within 26 meV of the edge, uncorrected for the cell's charge, and a point charge's Sommerfeld factor at HSE06's harmonic mean mass. That analysis is by our own code. There is no spin–orbit coupling, dispersion term, vibrational entropy or narrowing of the gap by vibrations.", "lab_check": {"result": "This kind missed most of the marks that were set before it was compared with measurements. Only its levels passed. The figures are HSE06's, mostly for Si, Ge and GaN, and no gate oxide or silicon nitride was checked.", "levels": "Passed in HSE06 and DD-r²SCAN, and missed in the other two. 55 of 57 were found, and missed by 0.13 eV on average (10% of the gap), and by up to 0.67. DD-r²SCAN's missed by 0.13, HISS's by 0.18 and r²SCAN's by 0.28. Differences within a host missed by 0.14 eV, which is 90% of their mean size, though those over 0.2 eV had the right sign in 93% of pairs. The only three in oxides (Ga₂O₃ and ZnO) were all about 0.4 eV too shallow (34 to 71% of their depth). HSE06's gaps of GaN and AlN are 8% too narrow, and the other hybrids' 5 to 16% too wide. Oxides' gaps may be further off.", "relaxation_energies": "Missed. 20 were too large by 0.17 eV on average (53% of the measured mean), as an offset and not a factor, and the other hybrids' were larger still. In GaN about 0.07 eV of that comes from how the measured ones are defined. Changes within a host were good to 28%, and those over 0.1 eV had the right sign in 96% of pairs. Ten phonon energies were 37% too low, largely as they leave out the ions beyond the cell.", "light": "Missed. All 16 energies were too low, by 0.45 eV on average (17%; DD-r²SCAN's missed by 12% and HISS's by 11%) and by up to 1.3 in ZnO, though changes over 0.2 eV within a host all had the right sign. Ten widths in GaN were within 11% on average, but their order was unreliable.", "cross_sections": "Missed badly. 30 of 44 got a value. The 16 that release under three times their relaxation energy were off by a median factor of 10, and by up to 10⁵. The other 14 were off by a median factor of about 6,000, and by up to 10¹⁰ or more, nearly all too low, as were all 7 at attractive centres.", "barriers": "Missed. The cross-sections' own had a value for only 11, which missed by 0.02 eV on average, or as much as their size. Of the 16 classical barriers on the curves, 8 were under 0.1 eV, and the rest were 0.12 to 2.3 eV. So a high barrier or a small cross-section here doesn't show that the real capture is slow."}, "known_error": "A random sample, of 69 levels of 25 defects, was repeated in HSE06 in a cell about twice as large, at one k-point. In gaps over 2 eV the levels moved by 0.3% of the gap on average, the relaxation energies by 1.5% of their mean and the barriers by 5% of theirs. In narrower gaps those were 1.3%, 7% and 27%, the last mostly in a few cases. Cross-sections typically moved under twofold, but at worst by over 10⁵ (in Ge). By the later, fuller set of those repeats, about one in nine distances between the minima, and one in seven Huang–Rhys factors, moved by 10% or more. Searching 26 crossings in all coordinates changed their barriers by about 20% of their mean, and lowered 5 by over 0.1 eV. In a small cell, VASP's HSE06 repeated 172 sums of the two relaxation energies to 0.3% of their mean in the wider gaps, and to 0.5% in the narrower. In one more it ended in another electronic state, and was 55% higher. A barrier that rests on an extended curve is rough. Searching 61 defects again, with three times the random moves, found a lower state at 7 of their 183 stable charges (4%).", "definitions": "Q is the mass-weighted distance along the straight line from the higher charge's minimum (x = 0) to the lower's (x = 1). A charge's relaxation energy is its energy at the other's structure above its own minimum. Its phonon energy is from the cell's curvature along Q about that minimum, and its Huang–Rhys factor counts the phonons in its relaxation. A barrier on the curves is the least classical energy at which the two states meet, with the carrier at its band's edge. Tunnelling or a crossing off the line can make a real activation energy far lower, and a repulsive centre's field adds to it. Marcus's is (released − λ)²/4λ, for the mean relaxation energy λ, where the two are within twofold. A capture is inverted if it releases more than the final charge's relaxation energy. Light's energies are vertical ones, between the level and that band's edge. They're given where they lie in the gap and both charges keep the carrier on the defect, and don't show that it glows. A width is at half height, for a Gaussian. It takes one vibration along the line for all those in the cell, and so is narrower than they would give wherever soft and stiff ones both take part. A cross-section is for direct capture by many phonons alone, into one final structure, and is the coefficient over √(3kT/m), with the density-of-states mass. It leaves out capture through excited or hydrogen-like states, other vibrations, Auger capture and light, so a real one can be far larger. The carrier is taken to be in its band, though many oxides trap holes by themselves. A host's atom between the sites, with an empty site beside it, has sometimes just swung aside by about 1 Å, with its bonds whole. A small v is a vacancy.", "notes_with_values_in_HSE06_unless_they_name_another_method": ["Some of these results are doubtful; see the notes after them."], "band_gap_eV": {"HSE06": 3.14, "DD-r²SCAN": 3.5, "HISS": 3.68, "r²SCAN": 2.61}, "level_above_valence_band_eV": {"HSE06": 3.05, "DD-r²SCAN": 3.26, "HISS": 3.47, "r²SCAN": 2.68}, "distance_between_the_minima_u½Å": {"HSE06": 3.23, "DD-r²SCAN": 3.23, "HISS": 3.2, "r²SCAN": 3.24}, "longest_move_of_an_atom_Å": {"HSE06": 0.61, "DD-r²SCAN": 0.61, "HISS": 0.6, "r²SCAN": 0.61}, "part_of_each_relaxation_energy_from_ions_beyond_the_cell_eV": 0.09, "states": [{"charge": -1, "net_spin_μB": 1, "structure_in_HSE06": "One Ti lies on a 4-fold site of Si, with 5 C at 1.91 to 2.09 Å. One C lies 0.87 Å from a 4-fold site of C, with 1 C at 1.38 Å, 1 Si at 1.71 Å and 1 Ti at 1.91 Å. Those two atoms are 1.91 Å apart. Of the host's other atoms, these have drawn apart: Si–C from 1.89 to 2.83 Å.", "relaxation_energy_eV": {"HSE06": 0.72, "DD-r²SCAN": 0.77, "HISS": 0.83, "r²SCAN": 0.71}, "phonon_energy_meV": {"HSE06": 40, "DD-r²SCAN": 41, "HISS": 42, "r²SCAN": 41}, "Huang_Rhys_factor": {"HSE06": 16.0, "DD-r²SCAN": 17.0, "HISS": 18.0, "r²SCAN": 16.0}}, {"charge": -2, "net_spin_μB": 0, "structure_in_HSE06": "One Ti lies on a 4-fold site of Si, with 5 C at 1.97 to 2.08 Å. One C lies 0.74 Å from a 4-fold site of C, with 1 C at 1.44 Å, 2 Si at 1.71 to 1.88 Å and 1 Ti at 1.97 Å. Those two atoms are 1.97 Å apart. Of the host's other atoms, these have drawn apart: Si–C from 1.89 to 2.86 Å.", "relaxation_energy_eV": {"HSE06": 0.52, "DD-r²SCAN": 0.54, "HISS": 0.61, "r²SCAN": 0.44}, "phonon_energy_meV": {"HSE06": 58, "DD-r²SCAN": 59, "HISS": 62, "r²SCAN": 56}, "Huang_Rhys_factor": {"HSE06": 8.1, "DD-r²SCAN": 8.4, "HISS": 9.1, "r²SCAN": 7.0}}], "electron_capture": {"reaction": "Ti_Si–C_i(-1) + e⁻ → Ti_Si–C_i(-2)", "centre": "repulsive", "energy_released_eV": {"HSE06": 0.09, "DD-r²SCAN": 0.24, "HISS": 0.21, "r²SCAN": -0.07}, "Marcus's_barrier_eV": {"HSE06": 0.11, "DD-r²SCAN": 0.07, "HISS": 0.09, "r²SCAN": 0.18}, "absorbed_light_that_frees_the_carrier_eV": {"HSE06": 0.81, "DD-r²SCAN": 1.01, "HISS": 1.04, "r²SCAN": 0.64}, "direct_multiphonon_cross_section_at_300_K_cm²": {"HSE06": 4.1e-21, "DD-r²SCAN": 2.1e-19, "HISS": 1.3e-20, "r²SCAN": 2.1e-22}, "its_range_among_the_hybrids_in_decades": 1.7, "in_HSE06": {"coupling_eV_per_u½Å": 0.031, "coupling_taken_at": "Ti_Si–C_i(-2)", "Sommerfeld_factor_at_300_K": 0.014, "coefficient_at_300_K_cm³_per_s": 8e-14, "cross_section_cm²": {"150 K": "under 1e-24", "450 K": 1.7e-19}, "its_activation_energy_near_300_K_eV": 0.28}}, "hole_capture": {"reaction": "Ti_Si–C_i(-2) + h⁺ → Ti_Si–C_i(-1)", "centre": "attractive", "energy_released_eV": {"HSE06": 3.05, "DD-r²SCAN": 3.26, "HISS": 3.47, "r²SCAN": 2.68}, "barrier_rests_on_an_extended_curve_in": "HSE06, DD-r²SCAN, HISS and r²SCAN", "barrier_on_the_curves_eV": {"HSE06": "over 2.5", "DD-r²SCAN": "over 2.5", "HISS": "over 2.5", "r²SCAN": "over 2.5"}, "Marcus's_barrier_eV": {"HSE06": 2.39, "DD-r²SCAN": "over 2.5", "HISS": "over 2.5", "r²SCAN": 1.93}, "emitted_light_eV": {"HSE06": 2.33, "DD-r²SCAN": 2.49, "HISS": 2.64, "r²SCAN": 1.97}, "its_width_at_0_K_eV": {"HSE06": 0.33, "DD-r²SCAN": 0.34, "HISS": 0.36, "r²SCAN": 0.32}, "doubts_on_the_cross_section": "In HSE06 the capture releases over three times its relaxation energy, where one vibration gives far too little, and other routes usually take over. An attractive centre often captures much faster through its hydrogen-like states.", "direct_multiphonon_cross_section_at_300_K_cm²": {"HSE06": "under 1e-24", "DD-r²SCAN": "under 1e-24", "HISS": "under 1e-24", "r²SCAN": "under 1e-24"}, "in_HSE06": {"coupling_eV_per_u½Å": 0.059, "coupling_taken_at": "Ti_Si–C_i(-1)", "Sommerfeld_factor_at_300_K": 27.0}}, "agreement_between_methods": {"the_level_lies": {"in the gap's upper half": "HSE06, DD-r²SCAN and HISS", "outside the gap": "r²SCAN"}, "the_lower_barrier_on_the_curves_is": {"the electron's": "HSE06, DD-r²SCAN, HISS and r²SCAN"}, "the_electron's_capture_is": {"not inverted": "HSE06, DD-r²SCAN, HISS and r²SCAN"}, "the_hole's_capture_is": {"inverted": "HSE06, DD-r²SCAN, HISS and r²SCAN"}, "range_of_λ_among_the_hybrids_as_percent_of_its_mean": 15}, "atoms_in_HSE06": {"orbital_that_takes_the_carrier": "By Löwdin's projections at x = 0.5 and one k-point, which can make like atoms differ, it has 37% on C1 (mostly p), 13% on Ti1 (mostly d) and 10% on C2 (mostly p), and 6% on the half of the atoms that is furthest from the defect.", "bonds_and_near_distances_that_change_most_Å_from_-1_to_-2": ["Si2–C1 2.615 → 1.875", "C6–Ti1 2.920 → 3.121", "Ti1–C2 2.072 → 1.974", "Si3–C2 1.806 → 1.717", "Si2–C8 1.860 → 1.941", "C1–Ti1 1.909 → 1.969"], "columns": "atom | place at x = 0, in Å from the defect's middle | move to x = 1, in Å | moments at x = 0 and 1, in μB | Bader charges likewise", "nearest_atoms": ["C1 | 0.34 0.20 0.87 | -0.46 0.29 0.27 | 0.37 0.00 | -1.25 -1.79", "Ti1 | -0.34 -0.20 -0.87 | -0.03 0.01 0.18 | 0.15 0.00 | 1.79 1.80", "C2 | -0.84 -0.48 1.12 | -0.02 -0.26 0.02 | 0.09 0.00 | -1.78 -1.81", "Si1 | 1.52 0.88 1.90 | -0.13 -0.01 -0.04 | 0.04 0.00 | 2.88 2.88", "C3 | 1.35 -1.19 -1.39 | -0.04 0.04 0.05 | 0.01 0.00 | -2.70 -2.71", "C4 | -0.36 1.77 -1.39 | -0.01 0.00 0.00 | 0.01 0.00 | -2.70 -2.72", "C5 | -2.09 -1.21 -1.40 | 0.02 0.03 0.01 | 0.00 0.00 | -2.75 -2.73", "Si2 | -2.05 0.65 1.83 | 0.17 0.02 -0.05 | 0.05 0.00 | 2.87 2.90", "Si3 | -0.46 -2.10 1.83 | 0.04 -0.14 0.03 | 0.05 0.00 | 2.87 2.88", "C6 | -0.36 -0.21 -3.79 | 0.00 0.01 -0.02 | 0.00 0.00 | -2.84 -2.85", "C7 | -1.89 2.43 1.20 | -0.06 0.07 -0.02 | 0.00 0.00 | -2.85 -2.84", "C8 | -3.56 -0.23 1.20 | 0.05 0.04 -0.01 | 0.01 0.00 | -2.87 -2.84"]}, "curves_in_HSE06": {"columns": "x | Q in u½Å | the cell's energy in eV above its own minimum, of Ti_Si–C_i(-1) | of Ti_Si–C_i(-2). Brackets mark a point that the curve leaves out, as one charge's electrons are changing their state there or before it, and a dash one that wasn't obtained.", "points": ["-0.90 | -2.90 | 2.588 | (2.903)", "-0.67 | -2.18 | 1.405 | 1.767", "-0.46 | -1.50 | 0.619 | 1.022", "-0.31 | -0.99 | 0.246 | 0.673", "0.00 | 0.00 | 0.000 | 0.428", "0.17 | 0.54 | 0.047 | 0.424", "0.33 | 1.08 | 0.148 | 0.421", "0.50 | 1.62 | 0.250 | 0.363", "0.67 | 2.15 | 0.338 | 0.236", "0.83 | 2.69 | 0.440 | 0.083", "1.00 | 3.23 | 0.633 | 0.000", "1.24 | 3.99 | 1.302 | 0.320", "1.31 | 4.24 | 1.693 | 0.623", "1.44 | 4.64 | (2.629) | 1.446", "1.55 | 5.00 | (3.921) | 2.660"]}, "host_crystal": {"primitive_cell_Å": ["3.0779 0.0000 0.0000", "-1.5390 2.6655 0.0000", "0.0000 0.0000 10.0772"], "supercell_matrix": [[0, 4, 0], [2, -1, -1], [-5, -2, 0]], "nearest_image_Å": 12.3, "means_over_directions_in_r²SCAN": {"optical_permittivity": 6.64, "static_permittivity": 10.0, "mean_longitudinal_optical_phonon_meV": 121}, "masses_of_one_band_and_valley_in_HSE06": {"electron": {"density_of_states": 0.35, "harmonic_mean": 0.34}, "hole": {"density_of_states": 1.6, "harmonic_mean": 0.68}}}, "notes_on_the_results": {"notes_with_values_in_HSE06_unless_they_name_another_method": ["This Ti_Si–C_i(-2) lies 0.40 eV above the lowest that was found at that charge, and so is metastable. The level between the two charges' lowest states is at 2.66 eV from the valence band's edge.", "In HSE06, DD-r²SCAN, HISS and r²SCAN an atom moves by over 0.6 Å, so one straight vibration describes the change only roughly.", "In r²SCAN the level lies outside the gap, so one of the two charges would give up its carrier to a band."]}, "run_times": ["HSE06 relaxation and search for lower electronic states in our DFT code, 4 runs (161 atoms): 22 to 47 s each on one H100.", "HSE06 in our DFT code: both charges' relaxations, the points of both curves, and the searches for lower electronic states (161 atoms): 209 s on one H100.", "HSE06 relaxation of the perfect supercell, and band edges in the primitive cell, in our DFT code (160 atoms): 12 s on one H200.", "HSE06 electron–phonon couplings with the band edges in our DFT code (161 atoms): 104 s on one H100.", "DD-r²SCAN in our DFT code: both charges' relaxations, the points of both curves, and the searches for lower electronic states (161 atoms): 240 s on one H100.", "DD-r²SCAN relaxation of the perfect supercell, and band edges in the primitive cell, in our DFT code (160 atoms): 15 s on one H100.", "HISS in our DFT code: both charges' relaxations, the points of both curves, and the searches for lower electronic states (161 atoms): 306 s on one H100.", "HISS relaxation of the perfect supercell, and band edges in the primitive cell, in our DFT code (160 atoms): 33 s on one H200.", "r²SCAN in our DFT code: both charges' relaxations, the points of both curves, and the searches for lower electronic states (161 atoms): 1,120 s on 32 vCPUs (AMD EPYC 9755).", "r²SCAN relaxation of the perfect supercell, and band edges in the primitive cell, in our DFT code (160 atoms): 17 s on 32 vCPUs (AMD EPYC)."]}